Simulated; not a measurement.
{"material": "amorphous SiO₂/largely crystalline HfO₂ with an oxide layer of 75% Al and 25% Ag", "family": "dipole layers between amorphous silica and largely crystalline hafnia", "design": {"dopant": "Al", "codopant": "Ag", "share": 25}, "added_cations_1e14_per_cm2": {"Ag": 1.81, "Al": 5.44}, "method": "Learned potentials made this structure. NEP89 quenched the two films, and PET-MAD relaxed them, and then, with every mass set to 25 u, melted the middle of the stack at 5000 K, held it at 3200 K for 4.5 ps, cooled it to 1400 K in 9 ps and then to 100 K, and relaxed it. r²SCAN at 500 eV (PAW, Γ point, dipole correction) then relaxed it for up to 12 steps, towards 0.12 eV/Å. Atoms tagged 0 stayed where the potentials put them, and those tagged 2 moved as one body. The undoped stacks' and crystalline oxides' values were calculated beforehand in the DFT code, with the same PAW files. A threshold shift is the vacuum step of a blank, which is the same stack with a layer of HfO₂, less this stack's.", "check_against_measurements": "This method missed its check: for six elements, differences between mean shifts were 0.32 V off, where 0.25 was allowed and predicting no change gives 0.44. That supports a large change's direction, and not its size. The other quantities are unchecked. No measured shift was compared for Ag. Measured with Al alone, in other stacks: +40 mV for each 10¹⁴/cm² (Suarez-Segovia et al., IEEE Electron Device Letters), and +0.12 V for 0.56 nm of its oxide (Zheng et al., IEEE Transactions on Electron Devices, 2022).", "limits": "There is no silicon channel, gate metal or fixed charge, and the layer was put at the interface by hand. The potentials have no explicit long-range electrostatics. PET-MAD's energies favour large dipoles more than r²SCAN's do, so it probably exaggerates differences between layers. The slab's free faces can set its gap. The melt's height is fixed by an assumed volume for each oxide, which the added thickness mostly repeats.", "note": "This is one small glass. Its step scatters from glass to glass by 0.6 to 1.2 V, depending on the layer, so only the mean of many is a prediction. A state's shares are as the DFT code divides it among the atoms, and another division would give other shares.", "zero_of_the_shifts": "The blank only adds HfO₂ to HfO₂, which should shift nothing, yet its vacuum step lies 0.26 ± 0.05 V from that of the stack with no layer, for an unknown cause. So the zero of these shifts is unsure by about that much, and those from the blank were mostly more negative than the measured ones.", "threshold_shift_of_all_cells_V": {"mean": -0.353, "standard_error": 0.078, "cells": 125, "mean_from_the_stack_with_no_layer": -0.095}, "r2SCAN": {"vacuum_step_hafnia_less_silica_eV": -1.989, "slab_gap_eV": 3.506, "highest_filled_state_shares": {"Si": 0.02, "O": 0.43, "Hf": 0.01, "Al": 0.0, "Ag": 0.54}, "lowest_empty_state_shares": {"Si": 0.01, "O": 0.49, "Hf": 0.39, "Al": 0.04, "Ag": 0.07}, "threshold_shift_V": 0.461, "largest_force_left_eV_per_angstrom": 0.084, "dopants": {"Ag": {"effective_coordination_number": 2.67, "oxygen_bond_angstrom": 2.259, "share_of_its_oxygens_on_Si": 0.5, "share_of_its_oxygens_on_Hf": 0.5}, "Al": {"effective_coordination_number": 4.18, "oxygen_bond_angstrom": 1.807, "share_of_its_oxygens_on_Si": 0.42, "share_of_its_oxygens_on_Hf": 0.63}}, "Si_O_Si_bridges": 42, "oxygens_on_one_Si": 13, "O_O_bonds": 0}, "structure_from_the_learned_potentials": {"cell_angstrom": [10.5, 10.5, 29.0], "elements": "Si O O O O O O O O O Si O Si O O Si Si Si O O O O Si O O O O O Si O O Si O O O Si Si O O O O O O O O Si O Si O O Si Si Si O Si Si Si Si O O Si O O Si O O O Si O O Si O O O Hf Hf Hf O O Hf Hf O O O O Hf O O O Hf O O Hf O O O Hf O O Hf Hf Hf O Hf O O O O Hf O Hf O O O Hf Hf O O O O Hf O Hf O Hf O O O O Hf O O O O O O O Hf O O O O Hf Hf Al Al Al O O O O O O O Al O Ag Ag Al O Al O", "tags": "101111111000101100001001001001001111110001001000101111111000110011000111211211111111222211121212121221211221222221112122212122121222112111211222111111111111111111", "positions_angstrom": [[6.549, 4.53, 12.08], [1.604, 3.578, 8.822], [8.972, 1.735, 9.687], [0.279, 3.219, 10.927], [7.639, 5.732, 12.314], [8.055, 9.85, 10.187], [6.944, 0.371, 12.527], [5.83, 4.758, 10.612], [5.438, 9.564, 10.825], [5.848, 6.997, 9.185], [1.526, 3.075, 7.289], [8.261, 9.441, 5.558], [5.61, 0.771, 13.513], [1.726, 1.472, 7.224], [9.765, 7.248, 12.216], [0.459, 8.336, 11.97], [8.939, 3.014, 6.204], [4.393, 4.19, 7.231], [9.164, 0.213, 7.681], [5.529, 4.785, 6.172], [4.009, 1.221, 10.326], [5.599, 0.946, 6.386], [9.341, 0.075, 6.063], [0.378, 9.445, 13.129], [7.541, 5.536, 7.742], [2.897, 3.779, 6.625], [4.568, 1.755, 12.751], [0.413, 10.182, 5.801], [8.28, 0.438, 9.001], [1.9, 7.669, 12.119], [4.138, 5.215, 8.464], [7.196, 8.347, 6.19], [1.554, 5.472, 10.759], [7.363, 8.278, 12.06], [0.848, 0.783, 9.85], [10.268, 1.725, 10.63], [1.361, 9.758, 9.632], [5.499, 4.627, 13.297], [1.435, 9.415, 8.041], [3.192, 10.084, 6.153], [8.231, 4.339, 5.501], [9.823, 1.225, 12.11], [5.116, 2.912, 7.927], [6.744, 0.899, 8.716], [8.343, 6.827, 9.985], [7.1, 5.345, 6.182], [7.702, 2.66, 7.228], [7.386, 6.855, 8.686], [2.827, 9.443, 10.241], [7.171, 6.848, 5.502], [1.631, 3.912, 10.394], [4.904, 5.815, 9.787], [3.357, 1.861, 11.664], [7.409, 3.166, 12.094], [4.232, 10.182, 9.949], [8.282, 7.008, 11.604], [6.949, 9.665, 11.372], [1.708, 10.411, 6.785], [7.702, 8.119, 7.719], [9.097, 1.572, 5.412], [5.004, 2.394, 18.473], [2.862, 5.605, 13.15], [4.488, 10.1, 8.382], [6.295, 1.896, 7.525], [0.301, 8.843, 10.43], [2.036, 1.159, 12.19], [5.653, 8.899, 6.208], [4.717, 10.113, 6.773], [10.487, 3.394, 6.715], [2.96, 3.364, 11.166], [2.584, 6.274, 11.738], [3.906, 6.519, 10.828], [4.732, 5.924, 23.588], [3.595, 5.884, 18.772], [5.318, 5.879, 17.4], [6.171, 9.427, 22.061], [10.37, 2.597, 18.343], [6.285, 4.47, 15.877], [1.241, 6.053, 20.011], [7.809, 0.792, 19.431], [2.617, 7.633, 19.498], [0.061, 9.727, 16.199], [6.297, 2.287, 19.743], [1.819, 0.328, 17.859], [2.29, 5.926, 23.536], [0.92, 2.426, 22.056], [9.983, 9.426, 23.587], [5.056, 0.677, 21.77], [0.872, 4.448, 18.16], [2.355, 4.332, 19.491], [9.243, 8.124, 18.593], [10.305, 7.676, 21.773], [8.4, 2.103, 13.448], [5.057, 7.675, 21.774], [3.868, 9.166, 19.344], [10.306, 4.177, 21.772], [0.24, 9.468, 18.106], [2.29, 2.427, 23.529], [6.444, 1.873, 14.491], [8.836, 4.175, 23.165], [6.174, 2.426, 22.066], [7.533, 4.24, 19.317], [9.983, 5.926, 23.587], [7.451, 7.434, 19.328], [1.322, 9.402, 19.965], [5.056, 4.175, 21.773], [2.332, 0.674, 21.574], [8.769, 3.709, 14.476], [0.921, 5.927, 22.061], [2.29, 9.43, 23.534], [3.584, 4.174, 23.162], [7.541, 2.429, 23.543], [7.584, 4.172, 21.581], [2.07, 0.941, 14.813], [10.323, 6.253, 18.233], [8.291, 4.823, 15.986], [7.584, 0.682, 21.581], [1.179, 2.457, 19.892], [7.583, 7.676, 21.58], [4.731, 9.425, 23.585], [3.584, 0.674, 23.159], [8.804, 2.646, 19.718], [6.17, 5.925, 22.063], [7.344, 5.95, 17.657], [3.585, 7.674, 23.163], [7.541, 9.43, 23.534], [6.674, 9.387, 19.967], [2.334, 4.178, 21.575], [5.802, 7.887, 18.018], [8.835, 7.676, 23.164], [9.984, 2.425, 23.585], [10.305, 0.676, 21.769], [10.008, 1.242, 14.507], [9.754, 6.183, 16.304], [4.732, 2.424, 23.588], [4.667, 0.736, 18.68], [9.639, 0.643, 18.494], [2.808, 0.542, 19.485], [7.541, 5.927, 23.536], [5.651, 3.955, 18.249], [6.311, 5.876, 19.992], [2.333, 7.676, 21.579], [0.921, 9.426, 22.06], [8.836, 0.676, 23.164], [0.772, 0.673, 13.272], [4.088, 5.122, 14.212], [0.622, 0.828, 15.811], [8.768, 3.694, 17.519], [8.924, 5.751, 19.598], [6.897, 0.174, 17.858], [5.004, 10.077, 14.281], [4.354, 6.198, 15.651], [3.582, 2.727, 19.259], [3.696, 3.513, 14.911], [2.776, 2.252, 15.794], [1.338, 7.656, 17.951], [10.299, 7.864, 14.882], [4.67, 8.177, 14.94], [5.404, 3.041, 15.393], [1.095, 2.382, 16.627], [5.536, 9.638, 18.531], [4.497, 2.255, 16.782]]}, "structure_after_r2SCAN": {"cell_angstrom": [10.5, 10.5, 29.0], "elements": "Si O O O O O O O O O Si O Si O O Si Si Si O O O O Si O O O O O Si O O Si O O O Si Si O O O O O O O O Si O Si O O Si Si Si O Si Si Si Si O O Si O O Si O O O Si O O Si O O O Hf Hf Hf O O Hf Hf O O O O Hf O O O Hf O O Hf O O O Hf O O Hf Hf Hf O Hf O O O O Hf O Hf O O O Hf Hf O O O O Hf O Hf O Hf O O O O Hf O O O O O O O Hf O O O O Hf Hf Al Al Al O O O O O O O Al O Ag Ag Al O Al O", "tags": "101111111000101100001001001001001111110001001000101111111000110011000111211211111111222211121212121221211221222221112122212122121222112111211222111111111111111111", "positions_angstrom": [[6.549, 4.415, 12.047], [1.604, 3.578, 8.822], [8.981, 1.721, 9.699], [0.313, 3.144, 10.944], [7.673, 5.593, 12.27], [8.064, 9.82, 10.168], [6.92, 0.209, 12.527], [5.867, 4.694, 10.567], [5.443, 9.47, 10.79], [5.848, 6.997, 9.185], [1.526, 3.075, 7.289], [8.261, 9.441, 5.558], [5.559, 0.55, 13.491], [1.726, 1.472, 7.224], [9.786, 7.116, 12.215], [0.483, 8.208, 11.959], [8.939, 3.014, 6.204], [4.393, 4.19, 7.231], [9.164, 0.213, 7.681], [5.529, 4.785, 6.172], [3.989, 1.14, 10.34], [5.599, 0.946, 6.386], [9.341, 0.075, 6.063], [0.361, 9.338, 13.078], [7.541, 5.536, 7.742], [2.897, 3.779, 6.625], [4.544, 1.592, 12.768], [0.413, 10.182, 5.801], [8.28, 0.438, 9.001], [1.924, 7.554, 12.183], [4.138, 5.215, 8.464], [7.196, 8.347, 6.19], [1.582, 5.402, 10.791], [7.381, 8.16, 12.01], [0.83, 0.686, 9.884], [10.274, 1.664, 10.641], [1.363, 9.672, 9.637], [5.49, 4.519, 13.254], [1.435, 9.415, 8.041], [3.192, 10.084, 6.153], [8.231, 4.339, 5.501], [9.804, 1.15, 12.109], [5.116, 2.912, 7.927], [6.744, 0.899, 8.716], [8.371, 6.77, 9.961], [7.1, 5.345, 6.182], [7.702, 2.66, 7.228], [7.386, 6.855, 8.686], [2.833, 9.355, 10.24], [7.171, 6.848, 5.502], [1.653, 3.85, 10.404], [4.929, 5.781, 9.787], [3.341, 1.778, 11.674], [7.358, 3.012, 12.1], [4.228, 10.111, 9.944], [8.306, 6.887, 11.582], [6.956, 9.547, 11.326], [1.708, 10.411, 6.785], [7.702, 8.119, 7.719], [9.097, 1.572, 5.412], [4.99, 1.968, 18.512], [2.872, 5.45, 13.189], [4.488, 10.1, 8.382], [6.295, 1.896, 7.525], [0.341, 8.691, 10.411], [1.993, 1.139, 12.206], [5.653, 8.899, 6.208], [4.717, 10.113, 6.773], [10.487, 3.394, 6.715], [2.988, 3.291, 11.163], [2.622, 6.166, 11.788], [3.946, 6.43, 10.884], [4.769, 5.47, 23.641], [3.591, 5.439, 18.799], [5.287, 5.489, 17.421], [6.208, 8.973, 22.114], [10.346, 2.174, 18.411], [6.224, 4.132, 15.92], [1.269, 5.619, 20.061], [7.818, 0.342, 19.475], [2.631, 7.207, 19.546], [0.048, 9.371, 16.212], [6.295, 1.835, 19.788], [1.864, -0.136, 17.919], [2.327, 5.472, 23.59], [0.957, 1.972, 22.109], [10.02, 8.972, 23.641], [5.093, 0.223, 21.823], [0.868, 4.006, 18.226], [2.358, 3.885, 19.54], [9.277, 7.699, 18.66], [10.342, 7.222, 21.826], [8.322, 1.891, 13.42], [5.094, 7.221, 21.828], [3.9, 8.733, 19.422], [10.343, 3.723, 21.825], [0.275, 9.052, 18.11], [2.327, 1.973, 23.582], [6.379, 1.598, 14.53], [8.874, 3.721, 23.218], [6.211, 1.972, 22.119], [7.527, 3.795, 19.354], [10.02, 5.472, 23.641], [7.474, 6.99, 19.359], [1.341, 8.945, 20.012], [5.093, 3.721, 21.827], [2.369, 0.22, 21.627], [8.716, 3.456, 14.492], [0.958, 5.473, 22.115], [2.327, 8.976, 23.588], [3.621, 3.72, 23.215], [7.578, 1.975, 23.597], [7.621, 3.718, 21.634], [1.998, 0.68, 14.776], [10.355, 5.837, 18.286], [8.258, 4.457, 16.066], [7.621, 0.228, 21.634], [1.186, 2.023, 19.944], [7.62, 7.222, 21.633], [4.768, 8.971, 23.638], [3.621, 0.22, 23.213], [8.803, 2.214, 19.774], [6.208, 5.471, 22.117], [7.316, 5.538, 17.715], [3.622, 7.22, 23.216], [7.578, 8.976, 23.588], [6.691, 8.95, 20.015], [2.371, 3.724, 21.628], [5.806, 7.464, 18.062], [8.872, 7.222, 23.217], [10.022, 1.971, 23.638], [10.342, 0.222, 21.823], [9.925, 0.984, 14.513], [9.744, 5.786, 16.388], [4.769, 1.97, 23.641], [4.681, 0.302, 18.661], [9.667, 0.199, 18.583], [2.835, 0.1, 19.531], [7.578, 5.473, 23.59], [5.656, 3.51, 18.287], [6.337, 5.436, 20.053], [2.37, 7.222, 21.632], [0.958, 8.972, 22.113], [8.874, 0.222, 23.217], [0.735, 0.55, 13.241], [4.087, 4.869, 14.225], [0.54, 0.478, 15.758], [8.726, 3.241, 17.543], [8.932, 5.305, 19.61], [6.937, -0.286, 17.9], [4.934, 9.806, 14.167], [4.352, 5.929, 15.692], [3.592, 2.278, 19.34], [3.663, 3.241, 14.948], [2.716, 1.934, 15.805], [1.365, 7.237, 17.984], [10.232, 7.55, 14.86], [4.61, 7.917, 14.905], [5.335, 2.707, 15.471], [1.068, 1.942, 16.702], [5.551, 9.203, 18.574], [4.398, 1.901, 16.817]]}, "run_times": ["melt and quench of 2 cells with the learned potential PET-MAD, 64 runs (162 atoms): 2,179 to 6,500 s each on 4 vCPUs (AMD EPYC, Intel Xeon).", "r²SCAN relaxation, 127 runs (162 atoms): 92 to 948 s each on 16 vCPUs (AMD EPYC, Intel Xeon).", "HSE06 single point, 4 runs (162 atoms): 328 to 1,134 s each on 16 vCPUs (AMD EPYC, Intel Xeon)."]}